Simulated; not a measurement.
{"formula": "SiO2", "space_group": "P3_221", "property": "point defect", "of": {"defect": "Gd on Si's site"}, "method": {"name": "DD-RSH-CAM supercell at one k-point, with the atoms relaxed from where r²SCAN left them after a search in PBEsol, and corrected for its size, with the 4f electrons of Gd held in the core, as many as Gd³⁺ has", "program": "VASP 6.6.1, with our DFT code for the band gap and the permittivities, and pydefect 0.10.1 for the correction", "known_error": "This sort of defect wasn't checked systematically, but donors' levels deeper than 0.1 eV were 0.4 eV from measured ones on average, and anion vacancies' 0.2 eV; any level at which the 4f shell of Gd gains or loses an electron is missing, and so is any charge that needs one; those tests had no relaxation in the hybrid. This method failed a later check on impurities of many sorts, though it would have passed without the cases in Ge. It missed 6 of 24 measured levels, and we allowed at most a fifth. With each missed one put at a band edge, it was off by 19% of the gap on average, and a guess of mid-gap by 28%. That leaves out 82 more, which it hadn't settled or hadn't been run for. Of the 17 in hosts other than Ge it missed 3, and was off by 14%, against that guess's 25%."}, "notes": ["Charges from +3 to −1 were calculated, in a supercell of 72 atoms whose images lie 9.8 Å apart. There, at one mean-value k-point, away from Γ, VASP relaxed 28 defect structures with PBEsol, and then, with r²SCAN, the best at each charge that the defect held. A relaxation stops, often at its first step in the second functional, once it is predicted to gain under 4 meV more in the first or 8 meV in the second, and that gain is counted. One that runs out of steps may have up to 50 meV left. The size correction (after Kumagai and Oba) uses a static permittivity of 4.4 to 4.6 by axis.", "VASP then relaxed the perfect cell and eight of the defect's structures in DD-RSH-CAM, on the same lattice. The perfect cell's atoms moved by up to 0.12 Å, which gained 1.12 eV, and the defect's structures were given the same moves beforehand. The valence-band top is the perfect cell's highest level, moved by r²SCAN's step from its k-point to the true top. The gap of 10.94 eV is DD-RSH-CAM's by our DFT code on r²SCAN's structure, plus the 0.09 eV by which relaxing widened it at the cell's k-point. DD-RSH-CAM's share of exact exchange falls from 100% at short range to 42% at long range, which is the inverse of the crystal's electronic permittivity, and is half way between at 0.3 Å.", "Each charge's spin was chosen at a k-point that splits degenerate levels, and in PBEsol unless another came close there, so a higher one may be the true one. Only the nearest neighbours are listed, so longer bonds may be left out.", "The remaining notes are on the crystal's structure and ground state.", "The gap in r²SCAN is typically 20 to 30% too narrow, by our tests."], "caution": "Some of these results are doubtful; see the notes after them.", "structure": {"cell": {"a": 4.923, "c": 5.418}, "sites": [["Si", "3a", 0.4693, 0, "2/3"], ["O", "6c", 0.1448, 0.7315, 0.5483]], "relaxed_in": "r²SCAN", "starting_structure": "a measured one from the Crystallography Open Database"}, "values": {"stable_charges": null, "transition_levels": null}, "ground_state": {"method": "r²SCAN", "program": "our DFT code", "energy_above_hull_meV_per_atom": 0, "magnetic_order": "none"}, "notes_on_the_results": {"notes": ["The defect's levels aren't settled, since at a charge of +3 and +1 the whole cell rearranged. Started from the same rearrangement, the perfect supercell gains nothing that matters in PBEsol, so the rearrangement is the defect's own, and reaches too far for this cell. The study goes on without counting those runs of the defect, so none of the numbers below is settled.", "As the Fermi level rises through the gap, the defect's charge goes from +2 to 0, then −1. (+2/0) lies 2.85 eV above the valence-band top and 8.09 eV below the conduction-band bottom. It takes more than one electron at once (negative U), and there the charge +1 lies 0.24 eV higher. (0/−1) lies 4.05 eV above the valence-band top and 6.89 eV below the conduction-band bottom.", "Counting from the valence-band top, the study from r²SCAN's energies, in HSE06's gap of 7.8 eV, has (+2/0) unsettled at 0.21 eV; (0/−1) at 2.87 eV. That puts (0/−1) 4.91 eV below HSE06's conduction-band bottom. That study's energy at a charge of 0 isn't plain r²SCAN's, whose self-interaction tends to spread a carrier. The trapped hole's energy is taken from its orbital, as calculated in the same structure without that carrier.", "At a charge of −1, it has 4 O at 2.06 Å, where Si had 4 O at 1.59 Å, and lies 0.3 Å off the site, and 4 O atoms have moved 0.5 to 0.7 Å off their sites. At a charge of 0, with one unpaired electron and 92% of the atoms' spin on one O, it has 3 O at 2.01 to 2.07 Å, where Si had 4 O at 1.59 Å (of which 1 O is now 2.76 Å away), and lies 1.3 Å off the site, and 2 O atoms have moved 0.7 to 0.9 Å away from the defect's site. At a charge of +2, with three unpaired electrons and 90% of the atoms' spin on three O, it has 4 O at 2.02 to 2.37 Å, where Si had 4 O at 1.59 Å (of which 1 O is now 3.17 Å away), and lies 1.8 Å off the site, and 4 O atoms have moved 0.6 to 0.9 Å off their sites.", "The defect's own relaxation in DD-RSH-CAM gained 1.07 eV at +2, 1.50 eV at +1, 0.31 eV at 0 and 0.23 eV at −1. With self-interaction taken out, the study in r²SCAN traps a hole 2.87 eV from the valence-band top, at a charge of 0. Methods can differ by half an eV or more on such a carrier, even on one structure.", "At a charge of 0 the defect can capture an electron from the conduction-band bottom, which frees 6.89 eV. Its luminescence isn't settled, since its levels aren't, so these numbers are only for information. The atoms then move, by 14.4 amu^½ Å in mass-weighted distance, and give 3.10 eV to phonons, so the emission peaks at 3.80 eV. Of that relaxation, 0.47 eV is the correction for the cell's size, mostly for the ions' polarisation beyond it. The motion and its forces are only those within the cell. By the forces that set off that motion, the phonons' mean energy is 65 meV, and so the Huang–Rhys factor is 48. That makes the band 1.05 eV wide at half its height in the cold, and 1.14 eV at 300 K. The two states' parabolas cross 1.2 eV up, which is the classical barrier to capture without light. Any error in DD-RSH-CAM's gap passes into these energies.", "At a charge of +3 and +1 at least one starting structure didn't settle, or rearranged the whole cell, and is left out. The 4f electrons of Gd are held in the core, so any band edge, level or trapping that they would bring is left out.", "These further numbers aren't settled. States at a charge of +3 and +1 aren't counted, since the whole cell rearranged before the hybrid's own relaxation. A state at a charge of +3 isn't counted, since in the hybrid even the atoms far from the defect moved a long way. If they are counted, then by DD-RSH-CAM's own states, at +3, +2, +1, 0 and −1, (+3/+1) lies 2.60 eV above the valence-band top, (+1/0) lies 3.64 eV above the valence-band top and the uncounted state at a charge of +3 misses being stable by 1.89 eV.", "No functional gave this defect settled charges or levels, so there are none to compare."]}, "run_times": {"this_property": ["Our DFT code, r²SCAN DFPT permittivity and Born charges with their ground state (9 atoms, 5×5×5 k-mesh, further k-points of its own for the field's response): 7 s on 4 vCPUs (AMD EPYC 9R45).", "Our DFT code, RPA@r²SCAN dielectric matrix at one q-point with its ground state (9 atoms, 9 k-points, 1,021 empty bands, 150 eV screening cutoff): 10 s on 16 vCPUs (AMD EPYC).", "Our DFT code, DD-RSH-CAM single point (9 atoms, 4×4×4 k-mesh): 12 s on 16 vCPUs (AMD EPYC).", "Our DFT code, DD-RSH-CAM's screened stand-in single point with band energies (9 atoms, 4×4×4 k-mesh, bands at 3 k-points): 17 s on 16 vCPUs (AMD EPYC).", "Our DFT code, r²SCAN single point (9 atoms, 5×5×5 k-mesh): 3 s on 4 vCPUs (AMD EPYC).", "Our DFT code, HSE06 single point with band energies (9 atoms, 4×4×4 k-mesh, bands at 3 k-points): 11 s on 16 vCPUs (AMD EPYC).", "Our DFT code, r²SCAN single point with band energies (9 atoms, 180 k-points, bands at 4 k-points): 4 s on 4 vCPUs (AMD EPYC).", "Our DFT code, r²SCAN DFPT Γ-point phonons, permittivity and Born charges with their ground state (9 atoms, 5×5×5 k-mesh, further k-points of its own for the field's response): 11 s on 16 vCPUs (AMD EPYC).", "pydefect, finite-size charge corrections, 47 runs: 2 to 4 s each on 4 vCPUs (AMD EPYC), summing to 2.0 min.", "Its runs, timed or not, include those on the perfect crystal, and the semilocal search for the defect's structures."]}}